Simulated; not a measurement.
{"formula": "SrCdInCl5", "space_group": "C2/c", "property": "orbital make-up of the electronic states", "method": {"name": "r²SCAN+rVV10, with Löwdin's projections of the states", "program": "our DFT code", "known_error": "In our tests on 61 crystals, our DFT code and VASP agreed within 0.05 eV on a centre and 1 point on a share nine times in ten, but another choice of orbitals often changes a share by 10 to 60% of itself, and typically moves a centre by 0.1 eV, or by 0.3 for an early metal's d and 0.7 for a metal's p."}, "notes": ["Our DFT code projects the states on free atoms' orbitals, made orthogonal by Löwdin's method, and our own script averages over energy, so counts and shares are approximate.", "A shell's centre is the mean energy of the middle 80% of its filled states, over all its element's atoms, and its marks are the means around their 10% and 90% points. Its count includes its share of the bonds, so a formally empty shell has one too.", "In our tests against measurement (in arXiv:1505.05245 and arXiv:2007.11150), r²SCAN put the d states of Zn and Cd 1.6 to 3.2 eV too high.", "Energies are from the valence-band top, and states are counted down to −17 eV. A shell may have gaps between its marks, so its centre is a mean and needn't be a level. Weight in a distant band can pull a mark far out, and the centre too.", "The shares of the highest filled and the lowest empty state are means over any states that are degenerate with them. Those within 0.3 eV can differ, since a flatter band nearby can outweigh that state.", "The empty d shell of Sr is projected on for the shares, and not for the counts.", "The d shell of Sr is wide enough to take in part of the neighbours' states, so its weight in the filled states can be too high.", "These states are calculated without spin–orbit coupling, which would split In 5p.", "The remaining notes are on the crystal's structure and ground state.", "The gap of a halide in r²SCAN+rVV10 is typically 25 to 35% too narrow, by our tests."], "caution": "Some of these results are doubtful; see the notes after them.", "structure": {"cell": {"a": 8.951, "b": 12.272, "c": 9.841, "beta": 111.04}, "sites": [["Sr", "4a", 0, 0, 0], ["Cd", "4e", 0, 0.3256, 0.25], ["In", "4e", 0, 0.6563, 0.25], ["Cl", "4e", 0, 0.8903, 0.25], ["Cl", "8f", 0.1381, 0.2066, 0.1276], ["Cl", "8f", 0.1789, 0.428, 0.4629]], "relaxed_in": "r²SCAN+rVV10", "starting_structure": "a calculated one from the Alexandria database"}, "values": {"filled_shells": {"Cd 4d": {"electrons_per_atom": 10.0, "centre_eV": -7.64, "lower_mark_eV": -7.7, "upper_mark_eV": -7.0}, "In 5s": {"electrons_per_atom": 2.0, "centre_eV": -1.69, "lower_mark_eV": -4.1, "upper_mark_eV": -0.1}, "In 5p": {"electrons_per_atom": 0.7, "centre_eV": null, "lower_mark_eV": null, "upper_mark_eV": -1.7}, "Cl 3p": {"electrons_per_atom": 5.7, "centre_eV": -2.31, "lower_mark_eV": -3.7, "upper_mark_eV": -1.6}}, "shares_within_0.3_eV_of_the_valence_band_top_percent": {"In 5s": 54, "Cl 3p": 40, "In 5p": 2, "Sr 4d": 1, "the rest": 2}, "shares_within_0.3_eV_of_the_conduction_band_bottom_percent": {"In 5p": 29, "Cl 3p": 14, "Sr 4d": 5, "In 5s": 1, "the rest": 52}, "shares_of_the_highest_filled_state_percent": {"In 5s": 55, "Cl 3p": 42, "In 5p": 2, "the rest": 2}, "shares_of_the_lowest_empty_state_percent": {"In 5p": 35, "Cl 3p": 11, "Sr 4d": 3, "In 5s": 2, "the rest": 49}}, "ground_state": {"method": "r²SCAN+rVV10", "program": "our DFT code", "energy_above_hull_meV_per_atom": 102, "magnetic_order": "none"}, "notes_on_the_results": {"notes": ["Part of In 5p lies far down, among the s bands, which pull its lower mark down to −14.8 eV, and can pull its centre too, which comes out at −4.98 eV, so neither is given as a value.", "The rest of the states lies in shells that aren't named, such as most elements' outer s, or in no orbital, as between the atoms. At the conduction-band bottom it is so large that the named shells are a poor description. Most metals' empty p shells aren't projected on, so their neighbours' counts and shares take in part of that weight."]}, "run_times": {"this_property": ["Our DFT code, r²SCAN+rVV10 single point with density of states, 2 runs (16 atoms, 48 k-points, 384-point k-mesh for the density of states): 60 to 92 s each on 16 vCPUs (Intel Xeon).", "Of these, the runs added for the analysis of the shells (methods run: r²SCAN+rVV10) used 16 vCPU-minutes.", "Of these, the runs added for the analysis of the band edges (methods run: r²SCAN+rVV10) used 25 vCPU-minutes.", "A calculation may also rest on runs that weren't added for it."]}}